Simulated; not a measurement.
{"formula": "RhSbS", "space_group": "Pbca", "property": "orbital make-up of the electronic states", "method": {"name": "r²SCAN, with Löwdin's projections of the states", "program": "our DFT code", "known_error": "In our tests on 61 crystals, our DFT code and VASP agreed within 0.05 eV on a centre and 1 point on a share nine times in ten, but another choice of orbitals often changes a share by 10 to 60% of itself, and typically moves a centre by 0.1 eV, or by 0.3 for an early metal's d and 0.7 for a metal's p."}, "notes": ["Our DFT code projects the states on free atoms' orbitals, made orthogonal by Löwdin's method, and our own script averages over energy, so counts and shares are approximate.", "A shell's centre is the mean energy of the middle 80% of its filled states, over all its element's atoms, and its marks are the means around their 10% and 90% points. Its count includes its share of the bonds, so a formally empty shell has one too.", "Energies are from the valence-band top, and states are counted down to −12 eV, or −17 for Sb 5s, Sb 5p and S 3p. A shell may have gaps between its marks, so its centre is a mean and needn't be a level. Weight in a distant band can pull a mark far out, and the centre too.", "The shares of the highest filled and the lowest empty state are means over any states that are degenerate with them. Those within 0.3 eV can differ, since a flatter band nearby can outweigh that state.", "The rest of the states lies in shells that aren't named, such as most elements' outer s, or in no orbital, as between the atoms. Most metals' empty p shells aren't projected on, so their neighbours' counts and shares take in part of that weight.", "These states are calculated without spin–orbit coupling, which would split Sb 5p."], "caution": "The crystal's structure or ground state is in some doubt; see the notes after the results.", "structure": {"cell": {"a": 6.073, "b": 6.154, "c": 12.158}, "sites": [["Rh", "8c", 0.0078, 0.1707, 0.1204], ["Sb", "8c", 0.1155, 0.0574, 0.3205], ["S", "8c", 0.1254, 0.6953, 0.5684]], "relaxed_in": "r²SCAN", "starting_structure": "a guess, made by putting other elements into another crystal's structure, and relaxing or resizing it with learned potentials"}, "values": {"filled_shells": {"Rh 4d": {"electrons_per_atom": 8.2, "centre_eV": -2.43, "lower_mark_eV": -5.0, "upper_mark_eV": -0.9}, "Sb 5s": {"electrons_per_atom": 1.6, "centre_eV": -9.12, "lower_mark_eV": -11.5, "upper_mark_eV": -4.6}, "Sb 5p": {"electrons_per_atom": 3.0, "centre_eV": -3.29, "lower_mark_eV": -7.5, "upper_mark_eV": -0.8}, "S 3p": {"electrons_per_atom": 4.5, "centre_eV": -3.82, "lower_mark_eV": -6.2, "upper_mark_eV": -0.8}}, "shares_within_0.3_eV_of_the_valence_band_top_percent": {"S 3p": 37, "Rh 4d": 33, "Sb 5p": 24, "Sb 5s": 1, "the rest": 5}, "shares_within_0.3_eV_of_the_conduction_band_bottom_percent": {"Rh 4d": 51, "S 3p": 18, "Sb 5p": 12, "Sb 5s": 10, "the rest": 9}, "shares_of_the_highest_filled_state_percent": {"S 3p": 46, "Rh 4d": 28, "Sb 5p": 21, "Sb 5s": 1, "the rest": 4}, "shares_of_the_lowest_empty_state_percent": {"Rh 4d": 58, "S 3p": 12, "Sb 5s": 11, "Sb 5p": 7, "the rest": 12}}, "ground_state": {"method": "r²SCAN", "program": "our DFT code", "energy_above_hull_meV_per_atom": 7, "magnetic_order": "none"}, "notes_on_the_results": {"notes": ["The remaining notes are on the crystal's structure and ground state.", "The crystal lies 7 meV per atom above another structure of this formula, one from the Materials Project in space group P2_13.", "Without spin–orbit coupling, a narrow gap in r²SCAN of a compound of Sb, Te, Hg or Tl can be too wide as well as too narrow."]}, "run_times": {"this_property": ["Our DFT code, r²SCAN single point with density of states (24 atoms, 48 k-points, 405-point k-mesh for the density of states): 28 s on 16 vCPUs (AMD EPYC)."]}}